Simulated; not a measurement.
{"formula": "LaScAu4Al2", "space_group": "R-3m", "property": "relaxed structure and formation energy", "method": {"name": "r²SCAN", "program": "our DFT code", "known_error": "On alloys and other crystals with few anions or none in our tests, it missed measured formation enthalpies by 0.05 eV per atom and volumes by 1.5% on average. Its competing phases and elements may have used any of our builds. Put on one zero, their energies agreed within 0.13 meV per atom in nine of ten, but about one magnetic run in fifty ended in another state."}, "notes": ["A learned potential took the relaxation's first steps, and DFT finished it. No distortion of lower symmetry was looked for, except any that an order of spins or orbitals brings, so the crystal may be unstable against one.", "The values with spin–orbit coupling rest on a further run, with no atom moved. All the others leave it out. In our tests on six compounds, our DFT code and VASP differed by 0.01 eV per atom on average in the coupling's effect on the formation energy.", "The hull is built from a list of measured and predicted phases of these elements, in the same method. Most of those were relaxed by a learned potential and then loosely by DFT, which in a few left the potential's cell as it was.", "In our tests the cohesive energies of 22 transition metals missed by 0.4 eV per atom on average, and a compound carries its elements' errors in proportion.", "The states at the Fermi level are averaged over about 0.1 eV.", "A label such as Au1 counts that element's sites, in the structure's order.", "The formation energy is relative to double hcp La, hcp Sc (ferromagnetic in r²SCAN, unlike the real metal; the moments lower that metal by about 40 meV per Sc atom), fcc Au and fcc Al.", "Our list of phases has no other structure of this formula, so none was compared."], "structure": {"cell": {"a": 4.526, "c": 27.171}, "sites": [["La", "3a", 0, 0, 0], ["Sc", "3b", 0, 0, 0.5], ["Au", "6c", 0, 0, 0.1244], ["Au", "6c", 0, 0, 0.3979], ["Al", "6c", 0, 0, 0.2358]], "relaxed_in": "r²SCAN", "before_relaxation": {"source": "a calculated one from the Alexandria database", "space_group": "R-3m", "cell": {"a": 4.604, "c": 26.575}, "sites": [["La", "3a", 0, 0, 0], ["Sc", "3b", 0, 0, 0.5], ["Au", "6c", 0, 0, 0.1273], ["Au", "6c", 0, 0, 0.3958], ["Al", "6c", 0, 0, 0.2384]]}}, "values": {"formation_energy_eV_per_atom": -0.746, "energy_above_hull_meV_per_atom": 101, "cohesive_energy_eV_per_atom": 4.35, "band_gap_eV": 0.0, "states_at_fermi_level_per_eV_per_atom": 0.49, "unenhanced_sommerfeld_coefficient_mJ_per_K2_per_mol_of_atoms": 1.15, "density_g_per_cm3": 10.6, "volume_Å3_per_atom": 20.09, "magnetic_order": "none", "formation_energy_with_spin_orbit_eV_per_atom": -0.772, "band_gap_with_spin_orbit_eV": 0.0, "states_at_fermi_level_with_spin_orbit_per_eV_per_atom": 0.48, "dimensions_of_bonding": 3, "is_polar": false, "nearest_neighbours_Å": {"Au–Al": 2.71, "Sc–Au": 2.78, "La–Au": 3.15}, "neighbours": {"La": "8 Au (6 at 3.15 and 2 at 3.38 Å)", "Sc": "8 Au (2 at 2.78 and 6 at 2.85 Å) and 6 Al at 3.22 Å", "Au1": "4 Al (3 at 2.71 and 1 at 3.03 Å), 3 Sc at 2.85 Å, 3 Au at 3.08 Å and 1 La at 3.38 Å", "Au2": "3 Al at 2.76 Å, 1 Sc at 2.78 Å, 3 Au at 3.08 Å and 3 La at 3.15 Å", "Al": "7 Au (3 at 2.71, 3 at 2.76 and 1 at 3.03 Å) and 3 Sc at 3.22 Å"}, "shortest_distances_of_other_pairs_Å": {"La–Al": 3.72}, "lowest_mixture_of_other_formulas": [{"formula": "LaAu2Al2", "space_group": "P4/nmm", "share_of_atoms": 0.625, "formation_energy_eV_per_atom": -0.83, "structure_is_by_analogy": true}, {"formula": "ScAu2", "space_group": "I4/mmm", "share_of_atoms": 0.375, "formation_energy_eV_per_atom": -0.874, "structure_is_from": "the Materials Project"}], "energy_above_that_mixture_meV_per_atom": 101}, "notes_on_the_results": {"notes": ["No lower state came from starting with parallel spins."]}, "run_times": {"relaxation_and_ground_state": ["The learned potential PET-MAD, first guess at the structure, which DFT may not use (8 atoms): 11 s on 4 vCPUs (Intel Xeon).", "Our DFT code, r²SCAN single point, 5 runs (8 atoms): from 10 s (256 k-points, light settings) to 21 s (722 k-points) on 4 vCPUs (Intel Xeon), summing to 85 s.", "Our DFT code, r²SCAN relaxation (8 atoms, 338 k-points, 6 steps): 8 s on 16 vCPUs (AMD EPYC).", "Our DFT code, r²SCAN single point with band energies (8 atoms, 338 k-points, bands at 156 k-points): 6 s on 16 vCPUs (AMD EPYC).", "Our DFT code, r²SCAN single point with density of states (8 atoms, 196 k-points, 1,568-point k-mesh for the density of states): 6 s on 16 vCPUs (AMD EPYC).", "Our DFT code, r²SCAN+SOC single point with density of states (8 atoms, 196 k-points, 1,568-point k-mesh for the density of states): 20 s on 16 vCPUs (AMD EPYC).", "Together these used 17 vCPU-minutes."]}}